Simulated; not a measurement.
{"formula": "Y3Cu4Au2", "space_group": "C2/m", "property": "plasma frequency and Fermi velocity", "method": {"name": "r²SCAN", "program": "The DFT code and BoltzTraP2 26.3.1", "known_error": "In our tests on 28 metals, its plasma frequencies missed the measured ones by 13% in the median and were mostly too high, most of all in the magnets Fe and FeSn, at 1.7 and 2.6 times the measured."}, "notes": ["BoltzTraP2 interpolated the bands from 853 irreducible k-points. The sums over the Fermi surface are at 300 K, without spin–orbit coupling. The plasma frequency is Drude's, unscreened. All electrons are taken to have one mean free path λ, which isn't calculated. Correlations that make electrons heavier are left out."], "values": {"plasma_frequency_eV": 4.97, "rms_fermi_velocity_1e5_m_per_s": 5.95, "resistivity_times_mean_free_path_1e-16_ohm_m2": 12.7, "lowest_plasma_frequency_eV": 3.87, "highest_plasma_frequency_eV": 5.52, "resistivity_times_mean_free_path_along_best_axis_1e-16_ohm_m2": 10.6, "resistivity_times_mean_free_path_along_worst_axis_1e-16_ohm_m2": 18.5}, "structure": {"cell": {"a": 10.425, "b": 4.312, "c": 8.358, "beta": 111.83}, "sites": [["Y", "2a", 0, 0, 0], ["Y", "4i", 0.3373, 0, 0.3288], ["Cu", "4i", 0.0561, 0, 0.3989], ["Cu", "4i", 0.2722, 0, 0.9508], ["Au", "4i", 0.3826, 0, 0.7214]], "relaxed_in": "r²SCAN", "starting_structure": "a calculated one from the Alexandria database"}, "ground_state": {"method": "r²SCAN", "program": "dft", "energy_above_hull_meV_per_atom": 58, "magnetic_order": "none"}, "notes_on_the_results": {"notes": ["The plasma frequency is 5.52 eV along b, 5.34 at 15° from [10−1] and 3.87 along [101], with a root mean square of 4.97. On their own k-mesh, these sums have 0.52 states per eV and atom at the Fermi level.", "The resistivity times λ is 10.6 × 10⁻¹⁶ Ω m² along b, 11.3 at 14° from [10−1] and 18.5 along [101], with a harmonic mean of 12.7."]}, "run_times": {"this_property": ["r²SCAN single point with band energies, 5 runs (9 atoms, 288 k-points): from 11 s (bands at 134 k-points) to 26 s (bands at 853 k-points) on 16 vCPUs (AMD EPYC), summing to 94 s.", "BoltzTraP2, band interpolation and Boltzmann transport, 3 runs (9 atoms, 7 bands): from 5 s (134 irreducible k-points) to 10 s (853 irreducible k-points) on 4 vCPUs (AMD EPYC), summing to 22 s.", "Together these used 27 vCPU-minutes."]}}